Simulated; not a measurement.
{"formula": "Fe3GaB", "space_group": "C2/m", "property": "altermagnetism and spin splitting", "method": {"name": "r²SCAN", "program": "dft", "known_error": "Its classing of a given order agreed with a second analysis for all 137 antiferromagnets in our tests, so it is as sure as the calculated order and structure."}, "notes": ["The remaining notes are on the crystal's structure and ground state.", "r²SCAN puts the magnetic metals Cr, Fe and Co too low in energy beside many of their compounds, so one that has been made can seem unstable, most of all where that element is among its competing phases.", "r²SCAN can give a metal moments that are too large, or that the real one lacks, and can choose the wrong order."], "values": {"is_altermagnet": false, "largest_spin_moment_within_a_sphere_μB": 2.71}, "structure": {"cell": {"a": 9.561, "b": 2.896, "c": 7.969, "beta": 91.63}, "sites": [["Fe", "4i", 0.0527, 0, 0.3626], ["Fe", "4i", 0.2343, 0, 0.6362], ["Fe", "4i", 0.4338, 0, 0.1601], ["Ga", "4i", 0.1591, 0, 0.0891], ["B", "4i", 0.4117, 0, 0.4471]], "relaxed_in": "r²SCAN", "starting_structure": "a calculated one from the Alexandria database"}, "ground_state": {"method": "r²SCAN", "program": "dft", "energy_above_hull_meV_per_atom": 84, "magnetic_order": "antiferromagnetic"}, "notes_on_the_results": {"notes": ["In the calculated order, spins are parallel out to 2.75 Å, and opposed in 1/3 of the Fe3–Fe3 pairs at 2.89 Å and in none of the Fe1–Fe1 pairs at 2.90 Å. An element's sites are numbered as they come in the structure. The real crystal's pattern can be another.", "It isn't an altermagnet, since a translation takes one spin's atoms to the other's, which makes the two spins' bands the same at every k-point. None of the orders that were searched is one."]}}